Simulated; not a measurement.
{"material": "amorphous Ta₄₀W₄₀Si₂₀", "nominal_atomic_percent": {"Si": 20, "Ta": 40, "W": 40}, "how_its_cells_were_made": "The learned potential PET-MAD-S 1.6 cooled 6 melts of about 100 atoms (starting temperature 3300 to 3700 K) at 37 to 40 K/ps, with its pressure corrected to DFT's, to 45% of their starting temperature, and then to 300 K in a few ps. VASP, in r²SCAN at one k-point, without spin, then relaxed each glass's atoms and volume at 0 K. So fast a quench leaves more disorder than a real glass has, and the composition may really crystallise or unmix.", "cells": 6, "density": {"method": "The volume that VASP's r²SCAN gave after the learned potential's quench.", "known_error": "Against 31 measured amorphous metals it was 3% high on average, and its root-mean-square error in a change was 9%.", "g_per_cm3": 15.3}, "resistivity": {"method": "Calculated by the Kubo–Greenwood formula, in r²SCAN without spin, by our plane-wave PAW DFT code, at 500 eV on a shifted 3×3×3 mesh. The formula's delta function is broadened to a half-width of 0.1 eV at 1/e of its height. The cells' conductivities are averaged over the axes and then over the cells. The structure is VASP's relaxed one, with no thermal motion, so the temperature enters only by the Fermi function. Spin–orbit coupling, localisation beyond the cell, and a real sample's impurities, voids and surfaces are left out.", "known_error": "It narrowly missed our bar on 93 measured amorphous metals with under 40% of Mn, Fe and Co. It was about 10% low on average, and the root-mean-square error of the logarithm was 26% (32% among films), against 53% for one constant. By a split made afterwards, the 71 that are based on transition metals give 21% against 28%, with 83% of clearly different pairs in the right order, where our bar is 85%. All ten that measure over 300 µΩ cm came out at 0.4 to 0.7 of that. Only one of the 93 held nitrogen, and none was a boride or phosphide of an early transition metal.", "numerical_tests": "In tests on other cells, a 4×4×4 mesh moved seven resistivities by −2 to +7%. In PBEsol, 200 atoms moved three glasses' by about 1%, and raised a better conductor's by 19%. Our own sum on VASP's matrix elements agreed within 3% in three cells, in r²SCAN and PBEsol.", "cautions": ["Some of these results are doubtful; see the notes after them."], "at_300_k_microohm_cm": 184.0, "its_standard_error_over_the_cells": 2.0, "by_cell_microohm_cm": {"1": 186.0, "2": 179.0, "3": 185.0, "4": 189.0, "5": 177.0, "6": 186.0}, "at_other_broadenings_microohm_cm": {"0.05 eV": 191.0, "0.2 eV": 175.0, "0.4 eV": 166.0}, "notes_on_the_results": {"cautions": ["In cells 1, 2, 3 and 6, the program found no broadening at which the conductivity is level at 300 K.", "Among the checked alloys that were calculated at 100 to 200 µΩ cm, one constant did as well as this method (22%), so a small difference from another such alloy may not be real."]}}, "thermal_conductivity": {"method": "The electrons' part is from the same Kubo–Greenwood sums, in r²SCAN without spin, by our plane-wave PAW DFT code. The vibrations' part is by the harmonic theory of Allen and Feldman, in r²SCAN without spin, by our plane-wave PAW DFT code. That relaxed the atoms of cells 1 and 2 again, and found the force constants by perturbation theory, at 500 eV and Γ with the levels smeared by 0.2 eV. They were interpolated to 4×4×4 wavevectors, and the theory's delta function was given a standard deviation of 0.48 meV. The structure is frozen at every temperature. Anharmonicity and the long free paths of sound waves are left out.", "known_error": "It failed our check on 17 totals from laboratories, with a root-mean-square error of the logarithm of 44%, against 42% for a guess from one resistivity for all. Without one paper's three Fe–Sn films, whose values are indirect, those are 27 and 39%. By a split made afterwards, the seven non-magnetic ones, all bulk glasses of Zr or Pd, give 9 and 15%, but are too few to judge by. The electrons' part has the resistivity's error. In five non-magnetic glasses the vibrations' part was 0.4 to 0.8 of what the measured total leaves after the Wiedemann–Franz law. Only room temperature was compared.", "total_at_300_k_w_per_m_k": 4.54, "electrons_part_at_300_k_w_per_m_k": 4.04, "their_lorenz_number_v2_per_k2": 2.47e-08, "vibrations_part_at_300_k_w_per_m_k": 0.5, "total_by_temperature_w_per_m_k": {"100 K": 1.75, "150 K": 2.47, "200 K": 3.17, "250 K": 3.85, "300 K": 4.54, "400 K": 5.93, "500 K": 7.35, "600 K": 8.81}}, "thermopower": {"method": "The same Kubo–Greenwood sums, in r²SCAN without spin, by our plane-wave PAW DFT code.", "known_error": "It isn't converged in the mesh or the broadening, and halving or doubling that flipped its sign in about a third of 270 alloys. In three papers' nine glasses, eight of them based on Ca or Ga, its sign was right, and its root-mean-square error was 4 µV/K, against 6 for guessing zero. It didn't follow their changes with composition.", "at_300_k_microvolt_per_k": 2.1, "its_standard_error_over_the_cells": 1.0, "at_other_broadenings_microvolt_per_k": {"0.05 eV": 4.6, "0.2 eV": 1.0}}, "density_of_states": {"method": "Our sums over the same levels, in r²SCAN without spin, by our plane-wave PAW DFT code, each broadened by exp(−x²/s²) with s = 0.15 eV, and counting both spins.", "known_error": "It wasn't checked against measurements. A measured Sommerfeld coefficient is larger than the bare one, by the electrons' coupling to vibrations and spins.", "at_the_fermi_level_per_ev_and_atom": 0.57, "bare_sommerfeld_coefficient_mj_per_k2_and_mole_of_atoms": 1.3, "by_depth_below_the_fermi_level_per_ev_and_atom": {"0.5 eV": 0.71, "1 eV": 0.83, "1.5 eV": 0.94, "2 eV": 1.03, "2.5 eV": 1.05, "3 eV": 0.96, "3.5 eV": 0.77, "4 eV": 0.66, "4.5 eV": 0.57, "5 eV": 0.49, "5.5 eV": 0.42, "6 eV": 0.36, "6.5 eV": 0.3, "7 eV": 0.18, "7.5 eV": 0.04, "8 eV": 0.0}}, "thermodynamics": {"method": "Our harmonic sums over the modes of cells 1 and 2, in r²SCAN without spin, by our plane-wave PAW DFT code, at constant volume and with no part for electrons or spins.", "known_error": "They weren't checked against measurements. They leave out anharmonicity, expansion, the glass transition and the configurational entropy.", "heat_capacity_j_per_g_k": {"100 K": 0.105, "150 K": 0.129, "200 K": 0.141, "250 K": 0.149, "300 K": 0.153, "400 K": 0.158, "500 K": 0.16, "600 K": 0.161}, "vibrational_entropy_at_300_k_j_per_k_and_mole_of_atoms": 34.7, "zero_point_energy_mev_per_atom": 32.3}, "run_times": ["r²SCAN ground state and Kubo–Greenwood sums in our DFT code, 6 runs (100 atoms): 236 to 273 s each on 16 vCPUs (AMD EPYC).", "r²SCAN relaxation, perturbation theory and Allen–Feldman sums in our DFT code, 2 runs (100 atoms): 651 to 770 s each on 16 vCPUs (AMD EPYC)."]}